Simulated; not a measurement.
{"formula": "TlAgMg2F6", "space_group": "Fm-3m", "property": "effective masses", "method": {"name": "r²SCAN without spin–orbit coupling or phonons, as the bare bands' conductivity masses, averaged over each edge's carriers at 300 K", "program": "The DFT code and BoltzTraP2 26.3.1", "known_error": "In our tests against HSE06 with spin–orbit coupling, r²SCAN's mean masses were 8% off for the electrons of 12 semiconductors and 13% off for the holes of nine, which were mostly too light."}, "notes": ["The distance to the next band is the least at one k-point, among the states within 0.1 eV of the edge.", "The remaining notes are on the crystal's structure and ground state.", "r²SCAN puts Cu's and Ag's filled d levels too high, so such a compound's gap is typically 1 to 2 eV too narrow, and can close."], "structure": {"cell": {"a": 7.997}, "sites": [["Tl", "4a", 0, 0, 0], ["Ag", "4b", 0.5, 0.5, 0.5], ["Mg", "8c", 0.25, 0.25, 0.25], ["F", "24d", 0, 0.25, 0.25]], "relaxed_in": "r²SCAN", "starting_structure": "a calculated one, made by putting other elements into a structure from the Materials Project or the Crystallography Open Database and relaxing it with the learned potential PET-OMat"}, "values": {"electron_mass_mₑ": 0.86, "electron_density_of_states_mass_mₑ": 0.85, "effective_density_of_conduction_states_at_300_K_per_cm3": 2e+19, "conduction_bottom_at": "Γ", "distance_to_the_next_conduction_band_eV": 4.88, "hole_mass_mₑ": 1.5, "hole_density_of_states_mass_mₑ": 8.6, "effective_density_of_valence_states_at_300_K_per_cm3": 6.3e+20, "valence_top_at": "X", "distance_to_the_next_valence_band_eV": 0.98}, "ground_state": {"method": "r²SCAN", "program": "dft", "energy_above_hull_meV_per_atom": 19, "magnetic_order": "none"}, "run_times": {"this_property": ["r²SCAN single point with band energies, 3 runs (10 atoms, 4×4×4 k-mesh): from 5 s (bands at 22 k-points) to 15 s (bands at 124 k-points) on 4 vCPUs (Intel Xeon), summing to 32 s.", "r²SCAN single point with band energies, 3 runs (10 atoms, 4×4×4 k-mesh): from 7 s (bands at 233 k-points) to 14 s (bands at 320 k-points) on 16 vCPUs (Intel Xeon), summing to 30 s.", "BoltzTraP2, band interpolation and Boltzmann transport (10 atoms, 2 bands, 425 irreducible k-points): 14 s on 4 vCPUs (Intel Xeon).", "Together these used 11 vCPU-minutes."]}}